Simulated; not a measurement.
{"formula": "SrCu2Sn", "space_group": "R-3m", "property": "relaxed structure and formation energy", "method": {"name": "r²SCAN", "program": "dft", "known_error": "On alloys and other crystals with few anions or none in our tests, it missed measured formation enthalpies by 0.05 eV per atom and volumes by 1.5% on average. Its competing phases and elements may have used any of our builds. Put on one zero, their energies agreed within 0.13 meV per atom in nine of ten, but about one magnetic run in fifty ended in another state."}, "notes": ["A learned potential took the relaxation's first steps, and DFT finished it. No distortion of lower symmetry was looked for, except any that an order of spins or orbitals brings, so the crystal may be unstable against one.", "The values with spin–orbit coupling rest on a further run, with no atom moved. All the others leave it out.", "The hull is built from a list of measured and predicted phases of these elements, in the same method. Most of those were relaxed by a learned potential and then loosely by DFT, which in a few left the potential's cell as it was.", "In our tests the cohesive energies of 22 transition metals missed by 0.4 eV per atom on average, and a compound carries its elements' errors in proportion.", "The states at the Fermi level are averaged over about 0.1 eV.", "The formation energy is relative to fcc Sr (ferromagnetic in r²SCAN, unlike the real metal; the moments lower that metal by about 8 meV per Sr atom), fcc Cu and grey Sn.", "Our list of phases has no other structure of this formula, so none was compared.", "r²SCAN puts grey tin, the reference for Sn, about 0.1 eV per atom too far below white tin, the metal (against the real difference in Mehl et al., arXiv:2010.07168). So a metal's formation energy can be about 0.1 eV too high for each Sn atom, as our fit to measured intermetallics also finds, with a wide scatter. That changes its energy above the hull only where elemental Sn is a competing phase."], "structure": {"cell": {"a": 4.465, "c": 15.865}, "sites": [["Sr", "3a", 0, 0, 0], ["Cu", "6c", 0, 0, 0.1916], ["Sn", "3b", 0, 0, 0.5]], "relaxed_in": "r²SCAN", "before_relaxation": {"source": "a calculated one from the Alexandria database", "space_group": "R-3m", "cell": {"a": 4.497, "c": 16}, "sites": [["Sr", "3a", 0, 0, 0], ["Cu", "6c", 0, 0, 0.1947], ["Sn", "3b", 0, 0, 0.5]]}}, "values": {"formation_energy_eV_per_atom": -0.279, "energy_above_hull_meV_per_atom": 118, "cohesive_energy_eV_per_atom": 3.49, "band_gap_eV": 0.0, "states_at_fermi_level_per_eV_per_atom": 0.27, "unenhanced_sommerfeld_coefficient_mJ_per_K2_per_mol_of_atoms": 0.63, "density_g_per_cm3": 6.06, "volume_Å3_per_atom": 22.83, "magnetic_order": "none", "formation_energy_with_spin_orbit_eV_per_atom": -0.279, "band_gap_with_spin_orbit_eV": 0.0, "states_at_fermi_level_with_spin_orbit_per_eV_per_atom": 0.27, "dimensions_of_bonding": 3, "is_polar": false, "nearest_neighbours_Å": {"Cu–Sn": 2.61, "Sr–Cu": 3.04}, "neighbours": {"Sr": "8 Cu (2 at 3.04 and 6 at 3.42 Å, the nearest two 180° apart) and 6 Sn at 3.69 Å", "Cu": "3 Sn at 2.61 Å, 3 Cu at 2.70 Å and 4 Sr (1 at 3.04 and 3 at 3.42 Å)", "Sn": "6 Cu at 2.61 Å and 6 Sr at 3.69 Å [distorted icosahedron]"}, "lowest_mixture_of_other_formulas": [{"formula": "SrSn", "space_group": "Cmcm", "share_of_atoms": 0.5, "formation_energy_eV_per_atom": -0.795, "structure_is_from": "the Materials Project"}, {"formula": "Cu", "share_of_atoms": 0.5}], "energy_above_that_mixture_meV_per_atom": 118}, "notes_on_the_results": {"notes": ["No lower state came from starting with parallel spins."]}, "run_times": {"relaxation_and_ground_state": ["The learned potential PET-MAD, first guess at the structure, which DFT may not use (4 atoms): 11 s on 4 vCPUs (AMD EPYC).", "r²SCAN single point, 4 runs (4 atoms): from 6 s (432 k-points, light settings) to 9 s (432 k-points, spin-polarised, light settings) on 4 vCPUs (AMD EPYC), summing to 30 s.", "r²SCAN relaxation (4 atoms, 500 k-points, 4 steps): 9 s on 4 vCPUs (AMD EPYC).", "r²SCAN relaxation (4 atoms, 2,560 k-points, 4 steps): 12 s on 16 vCPUs (AMD EPYC).", "r²SCAN single point with band energies (4 atoms, 675 k-points, bands at 264 k-points): 19 s on 4 vCPUs (AMD EPYC).", "r²SCAN single point with density of states (4 atoms, 2,000 k-points): 20 s on 4 vCPUs (AMD EPYC).", "r²SCAN+SOC single point with density of states (4 atoms, 2,000 k-points): 23 s on 16 vCPUs (AMD EPYC).", "Together these used 15 vCPU-minutes."]}}